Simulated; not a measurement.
{"formula": "Ba2La4CuPtO10", "space_group": "Cmmm", "property": "electronic permittivity and Born charges", "method": {"name": "HSE06 perturbation theory, with the ions held, on the structure from r²SCAN, in its magnetic order", "program": "dft", "known_error": "In our tests of HSE06 on 15 magnetic insulators, beside four in which it gave no value or didn't finish, the electronic permittivity was typically 6% from the measured one, and no crystal's mean error was much over 10%, except in two compounds of Eu, whose values were 20 and 51% too high."}, "notes": ["The indices and the reflectance, at normal incidence, hold well below the gap and above the vibrations, and the polarisability is by Clausius and Mossotti's relation. A single permittivity is a mean over directions, and the single index and the reflectance follow from the mean electronic permittivity. The principal indices are listed lowest first, and the birefringence is their spread.", "Tensors have x along a and y in the plane of a and b, and a Born tensor is that of the atom at its site's listed position, with a row for each direction of the field. An element's sites are numbered in the structure's order.", "The structure's stability wasn't tested in HSE06.", "The values leave out spin–orbit coupling.", "The remaining notes are on the crystal's structure and ground state.", "r²SCAN binds monovalent Cu in oxides too weakly against divalent Cu and the metal, by about 0.1 eV for each Cu atom in our test against measurement. So it makes Cu₂O unstable against CuO and Cu, though the real one is stable.", "r²SCAN can choose the wrong magnetic order, or give one to a crystal that really has none."], "caution": "The crystal's structure or ground state is in some doubt; see the notes after the results.", "values": {"electronic_permittivity": 4.65, "refractive_index": 2.16, "principal_refractive_indices": [2.126, 2.158, 2.182], "birefringence": 0.055, "reflectance_below_the_gap": 0.134, "electronic_polarisability_Å3_per_formula_unit": 36.6, "electronic_permittivity_tensor": [[4.66, 0, 0], [0, 4.52, 0], [0, 0, 4.76]], "born_charges_e": [{"site": "Ba", "mean": 2.82, "tensor": [[2.86, -0.32, 0], [-0.22, 2.77, 0], [0, 0, 2.83]]}, {"site": "La1", "mean": 4.28, "tensor": [[4.97, 0, 0], [0, 3.99, 0], [0, 0, 3.9]]}, {"site": "La2", "mean": 4.26, "tensor": [[3.98, 0, 0], [0, 4.67, 0], [0, 0, 4.11]]}, {"site": "Cu", "mean": 1.7, "tensor": [[0.4, 0, 0], [0, 2.03, 0], [0, 0, 2.66]]}, {"site": "Pt", "mean": 0.8, "tensor": [[1.56, 0, 0], [0, -1.22, 0], [0, 0, 2.04]]}, {"site": "O1", "mean": -2.75, "tensor": [[-3.17, 0.34, 0], [-0.2, -3.0, 0], [0, 0, -2.07]]}, {"site": "O2", "mean": -2.54, "tensor": [[-2.17, 0, 0], [0, -2.7, -0.41], [0, -0.54, -2.76]]}, {"site": "O3", "mean": -2.39, "tensor": [[-2.64, 0, 0.81], [0, -1.72, 0], [1.1, 0, -2.8]]}]}, "structure": {"cell": {"a": 9.699, "b": 9.761, "c": 5.899}, "sites": [["Ba", "4e", 0.25, 0.25, 0], ["La", "4h", 0.1725, 0, 0.5], ["La", "4j", 0, 0.3229, 0.5], ["Cu", "2a", 0, 0, 0], ["Pt", "2b", 0.5, 0, 0], ["O", "4f", 0.25, 0.25, 0.5], ["O", "8n", 0, 0.1374, 0.2391], ["O", "8o", 0.3561, 0, 0.2441]], "relaxed_in": "r²SCAN", "starting_structure": "a calculated one from the Materials Project"}, "ground_state": {"method": "r²SCAN", "program": "dft", "energy_above_hull_meV_per_atom": 1, "magnetic_order": "ferromagnetic", "kind_of_order_is_decided_in_this_method": false}, "notes_on_the_results": {"notes": ["The remaining notes are on the crystal's structure and ground state.", "The magnetic order is undecided, since the lowest states are too close to rank with confidence.", "The gap depends on the order: in r²SCAN and on the same k-points, another state, with opposed spins and no net moment, has a gap that is 0.05 eV wider.", "Without a U, the gap in r²SCAN of a compound with moments on an open d shell can be several times too narrow."]}, "run_times": {"this_property": ["HSE06 single point (18 atoms, 3×3×3 k-mesh, spin-polarised): 29 s on 16 vCPUs (AMD EPYC).", "HSE06 DFPT permittivity and Born charges with their ground state (18 atoms, 3×3×3 k-mesh, further k-points of its own for the field's response, spin-polarised): 4.5 min on 32 vCPUs (AMD EPYC).", "Together these used 2.5 vCPU-hours."]}}